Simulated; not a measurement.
{"fragment": "Br", "formula": "Br", "covered_by": "Br*, 12 in the cell, or 8.6 a nm²", "face": "Al₃Ti(110)", "about": "Part of a network of reactions for the thermal atomic layer deposition of Al3Ti on itself. The slab was cut from the crystal at rev-vdW-DF2's lattice (a = 3.833, c = 8.610 Å), and is 8.1 Å thick, with its lowest 57% of atoms held and Al outermost. In rev-vdW-DF2 it had the lowest surface energy of 23 endings of 9 low-index faces that aren't polar, each in its smallest cell, at chemical potentials midway between those of the film's equilibria with its two neighbouring solids. In rev-vdW-DF2's tests of this slab with Cl, CO and an adatom, a finer k-mesh than the energies' moved an energy of adsorption by up to 0.03 eV (1.9%), a wider cell (where the site was the same) by 0.007 eV (0.5%), and more held layers by 0.07 eV (4.5%), where the percentages are of those energies' mean size.", "method": "Plane-wave PAW DFT in our DFT code. rev-vdW-DF2 made the structures and vibrations, from starts that learned potentials proposed, and r²SCAN+rVV10, optB88-vdW and RPBE are single points on those structures. optB88-vdW is close kin to rev-vdW-DF2, so their agreement shows little. RPBE has no dispersion, so it binds large fragments too weakly, to the slab and to each other. A star marks what is adsorbed. Energies are electronic, with no zero-point energy unless they say so. PET-MAD ran with D3 dispersion. The slab is Al66Ti18, with its lowest 48 atoms held, in a cell of 1.40 nm² by 25 Å, with a dipole correction. Its k-mesh is 2×2 shifted for structures and 3×3 shifted for energies, which are extrapolated from a Gaussian smearing of 0.2 eV. Each energy had a search for lower electronic states. rev-vdW-DF2's also tested for a magnet, and the other methods have spin only where it found one. In a bond or a structure the slab's atoms are marked (s) and the layer's (l), and z is from the slab's highest atom under the layer alone. Atoms count as bonded within 1.22 times the sum of their covalent radii plus 0.1 Å, and hollows of different stacking aren't told apart. Wavenumbers are with the slab held still, so by the reduced mass the stretch of a bond to one of its atoms is too low, by up to about half where that atom is much the lighter. The layer is held still too, so the stretch of a heavy atom's bond to one of its light atoms can be several times too low. The layer's copies are spectators, and whatever the equation names is added to them. Every structure has that same count, which stay whole on the slab but are arranged anew, and its energy is taken against the layer alone, as its own search arranged it, which needn't be the lowest way. What is added can squeeze the spectators into the rest of a small cell, which can cost more than on a wide face at this coverage. Only a metal atom that is added, bare or in a complex, may bond to spectators, and not if one of its ligands is their like. Any other bond to one counts as another species, and so as another step. Whether such a layer would form, or last at a process's temperature, isn't tested here.", "the_layer_alone_in_rev-vdW-DF2": {"copies_by_their_bonds": {"Br to 2 Al and 1 Ti": 5, "Br to 1 Al": 4, "Br to 2 Al": 3}, "it_rebuilds_the_face": "It moves atoms of the slab by up to about 1.6 Å."}, "known_errors": ["Against 9 binding energies of H, O and small molecules on Ru, Rh and Ir, derived from measurements, the mean absolute error was 0.33 eV (29% of the mean size) in rev-vdW-DF2, 0.49 (43%) in r²SCAN+rVV10, 0.33 (29%) in optB88-vdW and 0.29 (25%) in RPBE. In rev-vdW-DF2, all of them were too strong. RPBE's error is mostly that of NH₃ and two alkanes, which it binds too weakly or not at all. In rev-vdW-DF2, 7 differences between them of over 0.2 eV (0.61 on average) were 25% off, and 100% had the right sign. So rev-vdW-DF2 missed our pass mark (0.2 eV and 25%, with differences under 50% off and 85% right in sign). Trends between faces are barely tested. No measured case had a halogen, a precursor or a large ligand, or was on Mo or a compound.", "That check is of clean faces. Among spectators only two values were checked, water's binding among O on Ru and CO's barrier to burning among O on Rh (with 0.44 of a layer, against the measured 0.5), and the mean absolute error was 0.18 eV (20% of the mean size) in rev-vdW-DF2, 0.33 (37%) in r²SCAN+rVV10, 0.18 (21%) in optB88-vdW and 0.27 (30%) in RPBE. These are too few for a pass.", "A lower arrangement may exist. A fragment that is no step's reactant has seldom had such a start.", "Of 161 random states and tops on covered faces, a search twice as long from another seed found one lower by over 0.1 eV for 29 (18%), by 1.12 eV at most, and only a higher one for 25. It found one for 1 of the 2 that had none.", "In 14 random cases with no spin in the narrower cells, VASP's r²SCAN+rVV10 gave the saddles' heights over their two ends within 0.008 eV of this program's on average (1.0% of their mean size), and 0.04 eV at worst."], "search": "The learned potential PET-MAD relaxed 124 starts, and then 64 changes to the lowest. Some were set aside, as one of the slab's atoms left its site (36 starts); a spectator rose out of contact with the slab (2 starts); two spectators came within bonding distance (1 start); it bonded to a spectator (1 start). Another learned potential relaxed the lowest again. DFT relaxed 6 of the proposed structures.", "reaction": "Br(g) → Br*", "its_energy_eV": {"covered": {"r²SCAN+rVV10": -1.87, "optB88-vdW": -1.58, "RPBE": -0.88, "signs": "agree"}, "clean": {"rev-vdW-DF2": -3.22, "r²SCAN+rVV10": -3.28, "optB88-vdW": -3.23, "RPBE": -2.84}}, "rise_from_the_clean_face_eV": {"r²SCAN+rVV10": 1.41, "optB88-vdW": 1.65, "RPBE": 1.96, "signs": "agree"}, "in_rev-vdW-DF2": {"bonded": "Br to 2 Al", "bonded_on_the_clean_face": "Br to 2 Al", "bonds_to_the_slab_Å": {"Br1–Al(s)": [2.47, 2.5]}, "bader_charge_e": -0.76, "work_function_eV": {"the_layer_alone": 5.2, "with_it": 5.46}, "wavenumbers_cm-1": "72 113 161", "to_the_nearest_spectators_Å": ["Br1–Br(l) 3.54", "Br1–Br(l) 3.60", "Br1–Br(l) 3.64"], "structure_Å": "Br1 0.00 0.00 0.65; Al(s) 1.27 1.07 -1.17; Al(s) -1.57 1.02 -1.01; Br(l) 3.17 -0.90 1.94; Br(l) -2.06 2.95 0.45; Br(l) 0.41 -3.58 1.17"}, "doubts": ["Some of these results are doubtful; see the notes after them."], "notes_on_the_results": {"doubts": ["Br*, with the layer, moves an atom of the slab by about 1.8 Å, so it doesn't simply lie on the face as that was cut.", "In rev-vdW-DF2 1 of 6 starts of Br* didn't stay as they were. The lowest of those moved an atom of the surface by 2.6 Å, 0.01 eV below the given state, which may be short-lived."]}, "run_times": ["a search for a fragment's layers with the learned potential PET-MAD (102 atoms): 3,345 s on 16 vCPUs (AMD EPYC).", "anneals by molecular dynamics, and relaxations with a learned potential, and not DFT, 2 runs (96 to 97 atoms): 138 to 150 s each on one shared H100.", "relaxations with a learned potential, and not DFT, 3 runs (96 to 97 atoms): 1 to 3 s each on one shared H100.", "rev-vdW-DF2 relaxation of a slab in our DFT code, 15 runs (96 to 97 atoms): 61 to 188 s each on 16 vCPUs (AMD EPYC, Intel Xeon).", "rev-vdW-DF2 single point on a slab in our DFT code, with a search for lower electronic states, 7 runs (96 to 97 atoms): 23 to 248 s each on 16 vCPUs (AMD EPYC, Intel Xeon).", "a search for a fragment's poses with the learned potential PET-MAD (85 atoms): 47 s on 16 vCPUs (AMD EPYC).", "a search for a fragment's poses among spectators with the learned potential PET-MAD (97 atoms): 618 s on 16 vCPUs (AMD EPYC).", "r²SCAN+rVV10 single point on a slab in our DFT code, with a search for lower electronic states, 3 runs (96 to 97 atoms): 106 to 244 s each on 16 vCPUs (AMD EPYC, Intel Xeon).", "optB88-vdW single point on a slab in our DFT code, with a search for lower electronic states, 3 runs (96 to 97 atoms): 44 to 53 s each on 16 vCPUs (AMD EPYC, Intel Xeon).", "RPBE single point on a slab in our DFT code, with a search for lower electronic states, 3 runs (96 to 97 atoms): 30 to 40 s each on 16 vCPUs (AMD EPYC).", "rev-vdW-DF2 force constants of an adsorbate by finite differences in our DFT code (97 atoms): 131 s on 16 vCPUs (Intel Xeon)."]}